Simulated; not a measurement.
{"formula": "BeO", "space_group": "P6_3mc", "property": "a dopant's or impurity's charge states, levels and formation energy", "of": {"defect": "Er on Be's site"}, "series": ["Guests on Be's site in BeO (P6_3mc)", "Er on Be's site in different crystals"], "results": {"r²SCAN": {"method": {"name": "r²SCAN supercell at one k-point, searched from several starting structures in PBEsol, corrected for its size, and set against HSE06's band edges, with the energies of the states that are stable or nearly so from a larger supercell of 224 atoms, with the 4f electrons of Er held in the core, as many as Er³⁺ has", "program": "VASP 6.6.1 for the supercells and the alignment of the band edges, and our DFT code for the host's permittivities, gap in HSE06 and competing phases, with our own scripts for the search, the relaxations and the size correction", "known_error": "As it's run here, 16 levels of single donors were 0.12 eV from measured ones on average, or 39% of their mean depth. It gave no value for 4 more, which may be the harder ones. The tests of the method as it's run here weren't blind: the calculation, and our rules for which values count, were refined after results on those cases had been seen, though nothing was fitted to them. With earlier builds and no larger supercell, a blind test missed our pass mark on 20 donors, whose depths were 0.15 eV from measured ones on average (75% of the mean depth). Any level at which the 4f shell of Er gains or loses an electron is missing, and so is any charge that needs one. Formation energies were checked only for 8 interstitial 3d metals in Si, and were 0.43 eV (16%) from measured ones on average, and mostly too low.", "formation_energies": "They are VASP's, all raised by 0.37 eV, which is our DFT code's difference from it on single points at a charge of +1, each with its own elements. That is because VASP's PAW files here are lighter. At a charge of −3 the shifted energy still lies about 0.21 eV above our DFT code's. The codes' difference can change with the guest's valence and bonds, so at another charge most of that shift may not apply."}, "values": {"host_band_gap_in_HSE06_eV": 9.56, "stable_charges": [1, 0, -1, -2, -3], "transition_levels": [{"charges": "+1/0", "above_valence_band_eV": 8.03, "below_conduction_band_eV": 1.54}, {"charges": "0/-1", "above_valence_band_eV": 8.27, "below_conduction_band_eV": 1.29}, {"charges": "-1/-2", "above_valence_band_eV": 8.77, "below_conduction_band_eV": 0.8}, {"charges": "-2/-3", "above_valence_band_eV": 8.92, "below_conduction_band_eV": 0.64}], "formation_energy_with_fermi_level_at_valence_band_top_eV": {"+1": -1.15, "0": 6.88, "-1": 15.15, "-2": 23.91, "-3": 32.83, "-4": 42.79, "-5": 52.36}, "formation_energy_with_fermi_level_in_mid_gap_eV": 3.64, "growth_for_these_energies": {"chemical_potentials_from_elements_at_0_K_eV": {"Er": 0.0, "Be": 0.0}}, "unpaired_electrons_outside_4f_shells": {"+1": 0, "0": 1, "-1": 0, "-2": 1, "-3": 0}, "capture_of_a_carrier": {"charge_before": 0, "captures": "hole", "zero_phonon_line_eV": 8.03, "relaxation_energy_eV": 1.24, "mean_phonon_energy_meV": 101, "huang_rhys_factor": 12.2, "classical_barrier_to_nonradiative_capture_eV": 9.33, "emission_peak_if_radiative_eV": 6.79, "emission_width_at_300_K_eV": 0.85}}, "bader_charges": {"method": "Bader's partition of r²SCAN's density in our DFT code, on VASP's structures and spins, in units of e. They are usually much smaller than formal charges.", "doubt": "For this defect, or for many in silicon, our DFT code warned of the partition, or left some electrons in basins without a nucleus. So all these charges may be far off.", "by_the_cell's_charge": {"+1": {"guest": 2.07, "atom_that_it_replaces": 1.76, "nearest_neighbours": [{"element": "O", "count": 4, "mean_charge": -1.63, "in_the_perfect_crystal": -1.76}]}, "0": {"guest": 1.57, "atom_that_it_replaces": 1.76, "nearest_neighbours": [{"element": "O", "count": 4, "mean_charge": -1.68, "in_the_perfect_crystal": -1.76}]}, "−1": {"guest": 1.72, "atom_that_it_replaces": 1.76, "nearest_neighbours": [{"element": "Be", "count": 2, "mean_charge": 1.72, "in_the_perfect_crystal": 1.76}, {"element": "O", "count": 4, "mean_charge": -1.67, "in_the_perfect_crystal": -1.76}]}, "−2": {"guest": 1.29, "atom_that_it_replaces": 1.76, "nearest_neighbours": [{"element": "Be", "count": 2, "mean_charge": 1.63, "in_the_perfect_crystal": 1.76}, {"element": "O", "count": 5, "mean_charge": -1.72, "in_the_perfect_crystal": -1.76}]}, "−3": {"guest": 1.39, "atom_that_it_replaces": 1.76, "nearest_neighbours": [{"element": "Be", "count": 3, "mean_charge": 1.67, "in_the_perfect_crystal": 1.76}, {"element": "O", "count": 4, "mean_charge": -1.7, "in_the_perfect_crystal": -1.76}]}}}, "second_code": {"method": "Our DFT code repeated the stable states in r²SCAN as single points on VASP's structures and spins, with its own PAW files and its own energies of the elements. It then searched each for a lower electronic state, with the spin free and the atoms held. The structures, the band edges, any change in a larger supercell and any hydrogen-like estimate are taken from the first calculation, so those aren't checked.", "levels_above_valence_band": {"(+1/0)": {"VASP_eV": 8.03, "dft_eV": 7.9, "difference_as_percent_of_the_gap": -1.3}, "(0/−1)": {"VASP_eV": 8.27, "dft_eV": 8.31, "difference_as_percent_of_the_gap": 0.4}, "(−1/−2)": {"VASP_eV": 8.77, "dft_eV": 8.67, "difference_as_percent_of_the_gap": -1.0}, "(−2/−3)": {"VASP_eV": 8.92, "dft_eV": 8.9, "difference_as_percent_of_the_gap": -0.3}}, "formation_energy_from_the_elements_in_mid_gap": {"VASP_eV": 3.26, "dft_eV": 3.63, "difference_as_percent": 11.5}, "search_by_charge": {"+1": "It found no state more than 0.05 eV lower.", "0": "It found no state more than 0.05 eV lower.", "−1": "It found no state more than 0.05 eV lower.", "−2": "It found no state more than 0.05 eV lower.", "−3": "It found no state more than 0.05 eV lower."}}, "g0w0": {"method": "Our DFT code ran G₀W₀ from r²SCAN, without spin–orbit coupling, on the host's own cell, with a k-mesh of 5×5×3, and on the defect's closed shells, with the supercell's 104 sites and one k-point. A closed shell's quasiparticle gives the level with the atoms held, and our own code corrects that for the cell's size, taking its charge as a point. VASP's energy of the relaxation that follows is added where an electron leaves, and subtracted where one arrives. A level that takes several electrons at once is the mean of its steps. These levels weren't converged in the cell's size or checked against measurements, and a d or f level can depend strongly on the functional from which G₀W₀ starts.", "host's_gap_eV": 11.27, "levels": {"(+1/0)": {"r²SCAN's_level_as_percent_of_HSE06's_gap": 84, "G₀W₀'s_level_above_its_valence_band_eV": 8.81, "as_percent_of_its_gap": 78, "steps": [{"from_charge": 1, "to_charge": 0, "G₀W₀'s_level_with_the_atoms_held_eV": 9.93, "r²SCAN's_relaxation_energy_eV": 1.11, "change_in_a_larger_supercell_eV": -0.02}]}, "(0/−1)": {"r²SCAN's_level_as_percent_of_HSE06's_gap": 86, "G₀W₀'s_level_above_its_valence_band_eV": 9.03, "as_percent_of_its_gap": 80, "steps": [{"from_charge": -1, "to_charge": 0, "G₀W₀'s_level_with_the_atoms_held_eV": 6.86, "r²SCAN's_relaxation_energy_eV": 2.2, "change_in_a_larger_supercell_eV": -0.03}]}, "(−1/−2)": {"r²SCAN's_level_as_percent_of_HSE06's_gap": 92, "G₀W₀'s_level_above_its_valence_band_eV": 9.59, "as_percent_of_its_gap": 85, "steps": [{"from_charge": -1, "to_charge": -2, "G₀W₀'s_level_with_the_atoms_held_eV": 10.87, "r²SCAN's_relaxation_energy_eV": 1.19, "change_in_a_larger_supercell_eV": -0.09}]}, "(−2/−3)": {"r²SCAN's_level_as_percent_of_HSE06's_gap": 93, "G₀W₀'s_level_above_its_valence_band_eV": 9.8, "as_percent_of_its_gap": 87, "steps": [{"from_charge": -3, "to_charge": -2, "G₀W₀'s_level_with_the_atoms_held_eV": 8.51, "r²SCAN's_relaxation_energy_eV": 1.41, "change_in_a_larger_supercell_eV": -0.12}]}}}}, "HSE06": {"method": {"name": "HSE06 supercell at one k-point, with the atoms relaxed from where r²SCAN left them after a search in PBEsol, and corrected for its size, with r²SCAN's changes of energy in a larger supercell of 224 atoms, with the 4f electrons of Er held in the core, as many as Er³⁺ has", "program": "Our DFT code, after the semilocal runs in VASP 6.6.1, with our own scripts for the search, the relaxations and the size correction", "known_error": "As it's run here, 19 levels of single donors were 0.10 eV from measured ones on average, or 32% of their mean depth. It gave no value for 1 more, which may be the harder ones. The tests of the method as it's run here weren't blind: the calculation, and our rules for which values count, were refined after results on those cases had been seen, though nothing was fitted to them. With an earlier build of VASP, no larger supercell and the atoms held, a blind test missed our pass mark on 20 donors, whose depths were 0.13 eV from measured ones on average (59% of the mean depth). Any level at which the 4f shell of Er gains or loses an electron is missing, and so is any charge that needs one."}, "values": {"host_band_gap_eV": 9.56, "stable_charges": [1, 0, -1, -2, -3, -5], "transition_levels": [{"charges": "+1/0", "above_valence_band_eV": 7.8, "below_conduction_band_eV": 1.77}, {"charges": "0/-1", "above_valence_band_eV": 8.12, "below_conduction_band_eV": 1.45}, {"charges": "-1/-2", "above_valence_band_eV": 8.56, "below_conduction_band_eV": 1.01}, {"charges": "-2/-3", "above_valence_band_eV": 8.7, "below_conduction_band_eV": 0.87}, {"charges": "-3/-5", "above_valence_band_eV": 9.52, "below_conduction_band_eV": 0.05}], "capture_of_a_carrier": {"charge_before": 0, "captures": "hole", "zero_phonon_line_eV": 7.8, "relaxation_energy_eV": 1.12, "mean_phonon_energy_meV": 104, "huang_rhys_factor": 10.7, "classical_barrier_to_nonradiative_capture_eV": 10.01, "emission_peak_if_radiative_eV": 6.68, "emission_width_at_300_K_eV": 0.82}}}, "DD-RSH-CAM": {"method": {"name": "DD-RSH-CAM supercell at one k-point, with the atoms relaxed from where r²SCAN left them after a search in PBEsol, and corrected for its size, with r²SCAN's changes of energy in a larger supercell of 224 atoms, with the 4f electrons of Er held in the core, as many as Er³⁺ has", "program": "Our DFT code, after the semilocal runs in VASP 6.6.1, with our own scripts for the search, the relaxations and the size correction", "known_error": "As it's run here, 20 levels of single donors were 0.15 eV from measured ones on average, or 50% of their mean depth, and mostly too deep. The tests of the method as it's run here weren't blind: the calculation, and our rules for which values count, were refined after results on those cases had been seen, though nothing was fitted to them. With an earlier build of VASP, no larger supercell and the atoms held, a blind test missed our pass mark on 17 donors, whose depths were 0.19 eV from measured ones on average (79% of the mean depth). Any level at which the 4f shell of Er gains or loses an electron is missing, and so is any charge that needs one."}, "values": {"host_band_gap_eV": 11.66, "stable_charges": [1, 0, -1, -2, -3, -5], "transition_levels": [{"charges": "+1/0", "above_valence_band_eV": 9.3, "below_conduction_band_eV": 2.36}, {"charges": "0/-1", "above_valence_band_eV": 9.63, "below_conduction_band_eV": 2.04}, {"charges": "-1/-2", "above_valence_band_eV": 9.96, "below_conduction_band_eV": 1.7}, {"charges": "-2/-3", "above_valence_band_eV": 10.18, "below_conduction_band_eV": 1.48}, {"charges": "-3/-5", "above_valence_band_eV": 10.86, "below_conduction_band_eV": 0.8}], "capture_of_a_carrier": {"charge_before": 0, "captures": "hole", "zero_phonon_line_eV": 9.3, "relaxation_energy_eV": 1.17, "mean_phonon_energy_meV": 106, "huang_rhys_factor": 11.0, "classical_barrier_to_nonradiative_capture_eV": 14.12, "emission_peak_if_radiative_eV": 8.13, "emission_width_at_300_K_eV": 0.84}}}}, "agreement": "The functionals r²SCAN, HSE06 and DD-RSH-CAM agree that this defect can turn positive (a donor level) or negative (an acceptor level), but not on its charges: in r²SCAN it is stable at a charge of +1, 0, −1, −2 and −3; in HSE06 and DD-RSH-CAM at +1, 0, −1, −2, −3 and −5. A level counts here however deep it is, and needn't dope the crystal. Of the levels that can be compared, (−1/−2) differs most: r²SCAN, HSE06 and DD-RSH-CAM put it 92%, 90% and 85% of the way up their gaps, and differ by 7% of the gap. These results aren't independent: the hybrids start from r²SCAN's structures and spins, or from each other's, and try no other charge, and r²SCAN takes HSE06's band edges.", "formation_energy_from_the_elements_in_mid_gap": {"about": "The guest comes from its element at 0 K, and any atom that it replaces returns to its own, so no compound limits their chemical potentials. The Fermi level is in the middle of HSE06's gap, and each method has its own lowest charge there. The elements have r²SCAN's structures and magnetic orders in each method, but for weak moments and moves worth under 0.05 eV, and any change that r²SCAN found in a larger supercell is added in each. Unless it's noted otherwise, the r²SCAN and rev-vdW-DF2 values are VASP's, shifted by our DFT code's difference from it on single points in r²SCAN. The HSE06 value comes from the same code and supercells as its levels, with no dispersion forces. The rev-vdW-DF2 value comes from single points in VASP on r²SCAN's structures and spins, at each charge within 0.5 eV of the lowest in r²SCAN. HSE06's and rev-vdW-DF2's formation energies haven't been checked against measurements. The shift of VASP's values is 0.37 eV upwards. The 4f electrons of Er are held in the core, in the metal too, which may move all these values alike by some tenths of an eV.", "r²SCAN": {"program": "VASP, shifted towards our DFT code", "charge": 1, "energy_eV": 3.63}, "HSE06": {"program": "our DFT code", "charge": 1, "energy_eV": 3.77, "by_charge_with_fermi_level_at_valence_band_top_eV": {"+1": -1.01, "0": 6.79, "−1": 14.91, "−2": 23.46, "−3": 32.16, "−5": 51.19}}, "rev-vdW-DF2": {"program": "VASP, shifted towards our DFT code", "charge": 1, "energy_eV": 4.03}, "agreement": {"on_the_sign": "they agree", "spread_eV": 0.4, "spread_as_percent_of_the_mean_size": 10}}, "explaining_quantities": {"about": "These are for the first supercell, and the charges that came out stable, except those whose energy is only an estimate. Each functional relaxes from the last one's structure, and stops once it's predicted to gain under 8 meV more (16 in r²SCAN, after its first step), so distances may be a few hundredths of an Å off its own minimum, or still the last one's. One k-point can split bonds that should be equal, by as much as 6% for a soft centre in a narrow gap, and so a splitting of that size doesn't show a real distortion. A guest's move off its site may be false too. Orbitals are Kohn–Sham ones at the supercell's one k-point, which misses the band edges, and count from that functional's own valence-band top with no correction for the cell's charge, so they aren't transition levels. The nearest atoms needn't all be bonded.", "host_band_edges_on_r²SCAN's_structure_with_the_mean_potentials_aligned": {"r²SCAN": {"valence_band_top_eV": 0.0, "conduction_band_bottom_eV": 8.57}, "HSE06": {"valence_band_top_eV": -0.89, "conduction_band_bottom_eV": 8.67}}, "host_static_permittivity_in_r²SCAN_principal_values": [6.7, 6.7, 7.5], "r²SCAN": {"moments_and_shares": "within VASP's atomic spheres", "nearest_atoms_of_the_replaced_atom_Å": {"O": [1.64, 1.64, 1.64, 1.65]}, "by_charge": {"+1": {"nearest_atoms_Å": {"O": [2.01, 2.02, 2.02, 2.03]}, "guest_off_its_site_Å": 0.05, "largest_move_of_a_host_atom_Å": 0.4, "the_cell's_moment_μB": 0, "highest_filled_orbital": {"eV": -0.23, "percent_on_the_guest": 1}, "lowest_empty_orbital": {"eV": 7.63, "percent_on_the_guest": 80}}, "0": {"nearest_atoms_Å": {"O": [2.04, 2.04, 2.1, 2.14, 2.49]}, "guest_off_its_site_Å": 0.16, "largest_move_of_a_host_atom_Å": 0.48, "the_cell's_moment_μB": 1, "moment_on_the_guest_μB": 0.59, "highest_filled_orbital": {"eV": 7.02, "percent_on_the_guest": 73}, "lowest_empty_orbital": {"eV": 7.94, "percent_on_the_guest": 78}}, "-1": {"nearest_atoms_Å": {"O": [2.03, 2.03, 2.05, 2.17, 2.48], "Be": [2.43, 2.43]}, "guest_off_its_site_Å": 0.31, "largest_move_of_a_host_atom_Å": 0.61, "the_cell's_moment_μB": 0, "highest_filled_orbital": {"eV": 5.69, "percent_on_the_guest": 35}, "lowest_empty_orbital": {"eV": 7.64, "percent_on_the_guest": 75}}, "-2": {"nearest_atoms_Å": {"O": [2.07, 2.09, 2.09, 2.25, 2.53], "Be": [2.36, 2.45]}, "guest_off_its_site_Å": 0.43, "largest_move_of_a_host_atom_Å": 0.75, "the_cell's_moment_μB": 1, "moment_on_the_guest_μB": 0.53, "highest_filled_orbital": {"eV": 6.82, "percent_on_the_guest": 63}, "lowest_empty_orbital": {"eV": 8.28, "percent_on_the_guest": 67}}, "-3": {"nearest_atoms_Å": {"O": [2.08, 2.09, 2.09, 2.25], "Be": [2.33, 2.49, 2.5]}, "guest_off_its_site_Å": 0.41, "largest_move_of_a_host_atom_Å": 0.79, "the_cell's_moment_μB": 0, "highest_filled_orbital": {"eV": 6.14, "percent_on_the_guest": 42}, "lowest_empty_orbital": {"eV": 8.56, "percent_on_the_guest": 62}}}}, "HSE06": {"moments_and_shares": "Hirshfeld's and Voronoi's, in our DFT code", "nearest_atoms_of_the_replaced_atom_Å": {"O": [1.64, 1.64, 1.64, 1.65]}, "by_charge": {"+1": {"nearest_atoms_Å": {"O": [2.03, 2.03, 2.03, 2.05]}, "guest_off_its_site_Å": 0.05, "largest_move_of_a_host_atom_Å": 0.41, "the_cell's_moment_μB": 0, "highest_filled_orbital": {"eV": -0.26, "percent_on_the_guest": 0}, "lowest_empty_orbital": {"eV": 8.68, "percent_on_the_guest": 47}}, "0": {"nearest_atoms_Å": {"O": [2.05, 2.07, 2.09, 2.14, 2.49]}, "guest_off_its_site_Å": 0.16, "largest_move_of_a_host_atom_Å": 0.48, "the_cell's_moment_μB": 1, "moment_on_the_guest_μB": 0.5, "highest_filled_orbital": {"eV": 7.48, "percent_on_the_guest": 44}, "lowest_empty_orbital": {"eV": 9.02, "percent_on_the_guest": 42}}, "-1": {"nearest_atoms_Å": {"O": [2.04, 2.04, 2.08, 2.17, 2.5], "Be": [2.44, 2.44]}, "guest_off_its_site_Å": 0.3, "largest_move_of_a_host_atom_Å": 0.64, "the_cell's_moment_μB": 0, "highest_filled_orbital": {"eV": 5.99, "percent_on_the_guest": 16}, "lowest_empty_orbital": {"eV": 8.7, "percent_on_the_guest": 40}}, "-2": {"nearest_atoms_Å": {"O": [2.09, 2.1, 2.1, 2.27, 2.51], "Be": [2.35, 2.44, 2.6]}, "guest_off_its_site_Å": 0.45, "largest_move_of_a_host_atom_Å": 0.76, "the_cell's_moment_μB": 1, "moment_on_the_guest_μB": 0.43, "highest_filled_orbital": {"eV": 7.2, "percent_on_the_guest": 35}, "lowest_empty_orbital": {"eV": 9.27, "percent_on_the_guest": 32}}, "-3": {"nearest_atoms_Å": {"O": [2.09, 2.1, 2.1, 2.27], "Be": [2.32, 2.48, 2.49]}, "guest_off_its_site_Å": 0.43, "largest_move_of_a_host_atom_Å": 0.8, "the_cell's_moment_μB": 0, "highest_filled_orbital": {"eV": 6.44, "percent_on_the_guest": 20}, "lowest_empty_orbital": {"eV": 9.55, "percent_on_the_guest": 30}}, "-5": {"nearest_atoms_Å": {"O": [2.09, 2.09, 2.12, 2.26], "Be": [2.36, 2.37, 2.4]}, "guest_off_its_site_Å": 0.34, "largest_move_of_a_host_atom_Å": 1.1, "the_cell's_moment_μB": 0, "highest_filled_orbital": {"eV": 5.92, "percent_on_the_guest": 14}, "lowest_empty_orbital": {"eV": 9.83, "percent_on_the_guest": 11}}}}, "DD-RSH-CAM": {"moments_and_shares": "Hirshfeld's and Voronoi's, in our DFT code", "nearest_atoms_of_the_replaced_atom_Å": {"O": [1.64, 1.64, 1.64, 1.65]}, "by_charge": {"+1": {"nearest_atoms_Å": {"O": [2.03, 2.03, 2.04, 2.05]}, "guest_off_its_site_Å": 0.05, "largest_move_of_a_host_atom_Å": 0.41, "the_cell's_moment_μB": 0, "highest_filled_orbital": {"eV": -0.29, "percent_on_the_guest": 0}, "lowest_empty_orbital": {"eV": 10.97, "percent_on_the_guest": 47}}, "0": {"nearest_atoms_Å": {"O": [2.06, 2.08, 2.1, 2.16, 2.48]}, "guest_off_its_site_Å": 0.16, "largest_move_of_a_host_atom_Å": 0.49, "the_cell's_moment_μB": 1, "moment_on_the_guest_μB": 0.52, "highest_filled_orbital": {"eV": 8.19, "percent_on_the_guest": 47}, "lowest_empty_orbital": {"eV": 11.31, "percent_on_the_guest": 42}}, "-1": {"nearest_atoms_Å": {"O": [2.04, 2.04, 2.08, 2.18, 2.5], "Be": [2.46, 2.46]}, "guest_off_its_site_Å": 0.3, "largest_move_of_a_host_atom_Å": 0.67, "the_cell's_moment_μB": 0, "highest_filled_orbital": {"eV": 6.68, "percent_on_the_guest": 16}, "lowest_empty_orbital": {"eV": 10.94, "percent_on_the_guest": 40}}, "-2": {"nearest_atoms_Å": {"O": [2.09, 2.1, 2.1, 2.29, 2.52], "Be": [2.37, 2.46, 2.61]}, "guest_off_its_site_Å": 0.45, "largest_move_of_a_host_atom_Å": 0.77, "the_cell's_moment_μB": 1, "moment_on_the_guest_μB": 0.44, "highest_filled_orbital": {"eV": 7.92, "percent_on_the_guest": 36}, "lowest_empty_orbital": {"eV": 11.54, "percent_on_the_guest": 32}}, "-3": {"nearest_atoms_Å": {"O": [2.08, 2.1, 2.11, 2.27], "Be": [2.33, 2.5, 2.51]}, "guest_off_its_site_Å": 0.43, "largest_move_of_a_host_atom_Å": 0.79, "the_cell's_moment_μB": 0, "highest_filled_orbital": {"eV": 7.24, "percent_on_the_guest": 21}, "lowest_empty_orbital": {"eV": 11.8, "percent_on_the_guest": 28}}, "-5": {"nearest_atoms_Å": {"O": [2.09, 2.09, 2.12, 2.27], "Be": [2.37, 2.4, 2.42]}, "guest_off_its_site_Å": 0.34, "largest_move_of_a_host_atom_Å": 1.12, "the_cell's_moment_μB": 0, "highest_filled_orbital": {"eV": 6.6, "percent_on_the_guest": 14}, "lowest_empty_orbital": {"eV": 11.99, "percent_on_the_guest": 7}}}}}, "structure": {"host": {"relaxed_in": "r²SCAN", "relaxed_by": "our DFT code", "cell": {"a": 2.691, "c": 4.371}, "sites": [["Be", "2b", "1/3", "2/3", 0], ["O", "2b", "1/3", "2/3", 0.3777]], "starting_structure": "a measured one from the Crystallography Open Database"}, "defect_in_r²SCAN": {"supercell_vectors_Å": [[6.727, 6.991, 0.0], [-2.691, 9.321, 0.0], [4.036, 2.33, 8.741]], "the_16_nearest_atoms_from_the_guest_by_charge_Å": {"+1": [["O", -0.01, 1.92, -0.6], ["O", -1.67, -0.96, -0.6], ["O", 1.67, -0.96, -0.61], ["O", -0.01, 0.0, 2.03], ["O", 0.0, 0.0, -2.55], ["Be", -1.46, -0.84, -2.21], ["Be", -0.01, 1.68, -2.22], ["Be", 1.45, -0.84, -2.22], ["Be", 1.39, 2.45, 0.04], ["Be", 1.42, -2.43, 0.04], ["Be", -2.82, -0.01, 0.04], ["Be", 2.82, -0.04, 0.04], ["Be", -1.39, 2.46, 0.04], ["Be", -1.45, -2.43, 0.04], ["Be", 1.38, -0.81, 2.35], ["Be", -0.01, 1.61, 2.35]], "0": [["O", -1.69, -1.05, -0.46], ["O", 0.07, 1.99, -0.46], ["O", 1.76, -1.0, -0.56], ["O", -0.03, 0.03, 2.14], ["O", 0.08, -0.04, -2.49], ["Be", 0.01, 1.65, -2.05], ["Be", -1.42, -0.82, -2.06], ["Be", 1.51, -0.86, -2.12], ["Be", -2.77, -0.04, 0.15], ["Be", -1.33, 2.45, 0.16], ["Be", 1.46, -2.41, 0.15], ["Be", 2.83, -0.06, 0.15], ["Be", 1.44, 2.44, 0.17], ["Be", -1.42, -2.46, 0.17], ["Be", 1.36, -0.78, 2.38], ["Be", -1.36, -0.79, 2.44]], "-1": [["O", -1.69, -1.1, -0.25], ["O", 0.12, 2.01, -0.25], ["O", 1.75, -1.01, -0.38], ["O", 0.02, -0.02, 2.17], ["Be", -1.38, -0.66, -1.88], ["Be", -0.11, 1.53, -1.88], ["O", 0.27, -0.17, -2.46], ["Be", 1.58, -0.92, -2.01], ["Be", -2.75, -0.07, 0.33], ["Be", -1.3, 2.45, 0.33], ["Be", 1.47, -2.44, 0.28], ["Be", 1.48, 2.44, 0.32], ["Be", 2.86, -0.08, 0.28], ["Be", -1.4, -2.5, 0.33], ["Be", -2.13, 1.24, -1.68], ["Be", 0.05, 1.55, 2.55]], "-2": [["O", -1.84, -0.92, -0.26], ["O", -0.13, 2.07, -0.19], ["O", 1.8, -1.06, -0.03], ["O", -0.05, 0.03, 2.25], ["Be", 1.51, -0.8, -1.63], ["Be", -0.04, 1.63, -1.83], ["O", -0.57, 0.22, -2.45], ["Be", -1.62, -0.77, -1.88], ["Be", 1.27, 2.46, 0.42], ["Be", 2.01, 1.19, -1.58], ["Be", -1.53, -2.34, 0.4], ["Be", 1.36, -2.43, 0.48], ["Be", 2.79, -0.01, 0.49], ["Be", -2.88, 0.03, 0.4], ["Be", -1.47, 2.5, 0.42], ["O", 2.57, 1.53, -0.03]], "-3": [["O", 1.8, -1.04, -0.01], ["O", -1.87, -0.9, -0.22], ["O", -0.14, 2.07, -0.21], ["O", -0.06, 0.04, 2.25], ["Be", 1.42, -0.83, -1.65], ["Be", -1.46, -0.77, -1.86], ["Be", -0.06, 1.66, -1.86], ["O", -0.63, 0.36, -2.56], ["Be", 1.97, 1.16, -1.6], ["Be", 1.26, 2.46, 0.4], ["Be", -0.05, -2.29, -1.6], ["Be", -1.54, -2.32, 0.4], ["Be", 1.36, -2.42, 0.48], ["Be", 2.79, 0.0, 0.48], ["Be", -2.91, 0.05, 0.39], ["Be", -1.48, 2.52, 0.39]]}}}, "notes": {"on all the methods": ["Charges from +1 to −5 were calculated, in a supercell of 104 atoms whose images lie 9.7 Å apart. There, at one mean-value k-point, away from Γ, VASP relaxed 113 defect structures with PBEsol, and then, with r²SCAN, the best at each charge that the defect held. A relaxation stops, often at its first step in the second functional, once it is predicted to gain under 4 meV more in the first or 8 meV in the second (16 after its first step), and that gain is counted. One that runs out of steps may have up to 50 meV left. The size correction (after Kumagai and Oba) uses a static permittivity of 6.7 to 7.5 by axis. Of the structures in PBEsol, 76 began from random distortions, at charges of +1, 0, −1, −2, −3, −4 and −5. Where PBEsol left other forms near the best there, the lowest few were relaxed in r²SCAN too. Last, three in PBEsol began from the best structure of a nearby charge. That stage, with its finds carried to nearby charges, lowered the first supercell's own state by 0.07 eV at −1.", "Only the nearest neighbours are listed, so longer bonds may be left out.", "Every value leaves out spin–orbit coupling, which in r²SCAN hardly changes the host's gap.", "The host was relaxed with its symmetry kept. On a coarser k-mesh that both codes took, VASP's gap with the supercell's PAW files differs from our DFT code's in HSE06 by +0.000 eV (+0.0%), and in DD-RSH-CAM by −0.006 eV (−0.1%).", "DD-RSH-CAM's share of exact exchange comes from the electronic permittivity in r²SCAN, and wasn't made self-consistent. Fitted to the screening in the random-phase approximation on r²SCAN's bands, its inverse range is 1.55 Å⁻¹.", "The search can still miss a lower structure. In 91 settled defects of a random sample, twelve further random starting structures at each charge that they held lowered the least energy at some Fermi level by over 0.1 eV in 11, in r²SCAN's first supercell. The median of those falls was 0.4 eV (17% of the gap), and the largest 1.9 eV. Counting unstable charges too, 27 of 424 states fell by over 0.1 eV. This record's values include no such further random structures.", "At a charge of −1, the stage with random starts replaced the search's earlier state, for a gain of under 0.5 eV. That earlier state didn't go on to any larger supercell or hybrid, where it could be the lower. ", "To scale any error here, 0.1 eV is 1% of this crystal's gap in HSE06. The tests and other runs of ours that the methods' notes cite mostly used earlier builds of the programs."], "on r²SCAN": ["Aligned by the mean electrostatic potential, HSE06's valence-band top lies 0.89 eV below r²SCAN's, and its conduction-band bottom 0.10 eV above r²SCAN's, whose gap is 8.57 eV with the supercell's settings. Unless it is said below, a deep level stays put while those edges move, so its depth changes by that edge's shift.", "With r²SCAN, VASP also relaxed the states that are stable or nearly so in a larger supercell, of 224 atoms whose images lie 12.5 Å apart, and corrected them likewise. That changed their energies by −0.15 eV at +1, −0.17 eV at 0, −0.20 eV at −1, −0.29 eV at −2 and −0.41 eV at −3. The results include those changes, while the structures and the relaxation that follows a capture are the first cell's. Any other charge takes the change of the nearest one that was repeated. Counting from the valence-band top, the first cell alone gave (+1/0) at 8.04 eV; (0/−1) at 8.30 eV; (−1/−2) at 8.86 eV; (−2/−3) at 9.04 eV. A still larger cell might move (−2/−3) and the formation energy by up to as much again, either way.", "At a charge of +1, it has 4 O at 2.02 Å, where Be had 4 O at 1.64 Å. At a charge of 0, with one unpaired electron and 78% of the atoms' spin on one Er, it has 4 O at 2.04 to 2.14 Å, where Be had 4 O at 1.64 Å. At a charge of −1, it has 4 O at 2.03 to 2.17 Å and 2 Be at 2.43 Å, where Be had 4 O at 1.64 Å, and lies 0.3 Å off the site. At a charge of −2, with one unpaired electron and 66% of the atoms' spin on one Er, it has 5 O at 2.07 to 2.53 Å and 2 Be at 2.36 to 2.45 Å, where Be had 5 O at 1.64 to 2.72 Å, and lies 0.4 Å off the site, and one Be atom has moved 0.8 Å towards the defect's site. At a charge of −3, it has 4 O at 2.08 to 2.25 Å and 3 Be at 2.33 to 2.50 Å, where Be had 4 O at 1.64 Å and 2 Be at 2.68 Å, and lies 0.4 Å off the site, and 2 Be atoms have moved 0.8 Å towards the defect's site.", "At a charge of −5 it or the atoms near it can rearrange, but the best such structure that was found misses being stable by 0.40 eV where it comes nearest: it has 4 O at 2.09 to 2.24 Å and 3 Be at 2.35 to 2.40 Å, where Be had 4 O at 1.64 Å, and lies 0.3 Å off the site, and one O atom has moved 1.1 Å away from the defect's site.", "At a charge of 0 the defect can capture a hole from the valence-band top, which frees 8.03 eV. The atoms then move, by 1.8 amu^½ Å in mass-weighted distance, and give 1.24 eV to phonons, so the emission peaks at 6.79 eV. Of that relaxation, 0.43 eV is the correction for the cell's size, mostly for the ions' polarisation beyond it. The motion and its forces are only those within the cell. By the forces that set off that motion, the phonons' mean energy is 101 meV, and so the Huang–Rhys factor is 12. That makes the band 0.83 eV wide at half its height in the cold, and 0.85 eV at 300 K. The two states' parabolas cross 9.3 eV up, which is the classical barrier to capture without light. Any error in HSE06's gap passes into these energies. Stiff modes rule the phonons' mean energy, so the Huang–Rhys factor is a lower bound. This isn't the light of a transition within Er's own d or f shells, which wasn't calculated. The hole is taken from its band's edge, though by this method it first traps itself in this crystal, by 0.62 eV, which would lower the zero-phonon line by as much. In our tests of an earlier version of this method in GaN, emission peaks were 0.15 to 0.9 eV too low, or 4 to 26% of its gap.", "The 4f electrons of Er are held in the core, so any band edge, level or trapping that they would bring is left out.", "The size correction reaches 5.3 eV in the first supercell, so the energy at a charge of −3, −4 and −5 is less sure. The charge −2 is stable by only 0.08 eV, which is within this method's error, so it may not be stable at all. HSE06 often makes so wide a gap too narrow, by a few tenths of an eV or, in the widest, by over 2 eV, so levels may lie further from one edge or both than is given, and one just inside the true gap may be missed. The edges' error also passes into the formation energies of charged states, and of those with a shallow or localised carrier.", "The formation energies count from the elements at 0 K, and not from a real growth, since a compound that limits that is held out so that predictions can be checked on it. So they don't tell how readily the defect forms, and may be below zero.", "Between the charges −2 and −3 this Er's Bader charge changes by only 0.10 e, so the carriers that make that difference probably lie mostly on the host's atoms.", "This Er has its usual valence at a charge of +1, so at −2 and −3 the last electrons may be trapped on the host's atoms beside it."], "on HSE06": ["Our DFT code then relaxed the perfect cell and eight of the defect's structures in HSE06, on the same lattice. The perfect cell's atoms hardly moved. The valence-band top and the gap of 9.56 eV are HSE06's by our DFT code for the crystal's own cell, whose atoms were relaxed likewise, but on a k-mesh and with its symmetry kept. That hardly changed the gap.", "At each structure's end our DFT code searched for a lower electronic state, with the net spin free. The atoms were held in that search, so it can miss a state that is lower only once they have moved. For the states that count it found none more than 0.03 eV lower.", "With r²SCAN, VASP also relaxed the states that are stable or nearly so in a larger supercell, of 224 atoms whose images lie 12.5 Å apart, and corrected them likewise. That changed their energies by −0.15 eV at +1, −0.17 eV at 0, −0.20 eV at −1, −0.29 eV at −2 and −0.41 eV at −3. HSE06 wasn't run in that cell, and its energies at those charges are given the same changes. A still larger cell might move a level by up to as much again, either way. Any other charge takes the change of the nearest one that was repeated.", "As the Fermi level rises through the gap, the defect's charge goes from +1 to 0, then −1, then −2, then −3, then −5. (+1/0) lies 7.80 eV above the valence-band top and 1.77 eV below the conduction-band bottom. (0/−1) lies 8.12 eV above the valence-band top and 1.45 eV below the conduction-band bottom. (−1/−2) lies 8.56 eV above the valence-band top and 1.01 eV below the conduction-band bottom. (−2/−3) lies 8.70 eV above the valence-band top and 0.87 eV below the conduction-band bottom. (−3/−5) lies 9.52 eV above the valence-band top and 0.05 eV below the conduction-band bottom. It takes more than one electron at once (negative U), and there the charge −4 lies 0.32 eV higher.", "Counting from the valence-band top, the study from r²SCAN's energies, in the same gap, has (+1/0) at 8.03 eV; (0/−1) at 8.27 eV; (−1/−2) at 8.77 eV; (−2/−3) at 8.92 eV.", "At a charge of +1, it has 4 O at 2.03 Å, where Be had 4 O at 1.64 Å. At a charge of 0, with one unpaired electron and 50% of the atoms' spin on one Er, it has 5 O at 2.05 to 2.49 Å, where Be had 4 O at 1.64 Å. At a charge of −1, it has 4 O at 2.04 to 2.17 Å and 2 Be at 2.44 Å, where Be had 4 O at 1.64 Å, and lies 0.3 Å off the site. At a charge of −2, with one unpaired electron and 44% of the atoms' spin on one Er, it has 5 O at 2.09 to 2.51 Å and 2 Be at 2.35 to 2.44 Å, where Be had 4 O at 1.64 Å, and lies 0.5 Å off the site, and one Be atom has moved 0.8 Å towards the defect's site. At a charge of −3, it has 4 O at 2.09 to 2.27 Å and 3 Be at 2.32 to 2.49 Å, where Be had 4 O at 1.64 Å and 1 Be at 2.68 Å, and lies 0.4 Å off the site, and 2 Be atoms have moved 0.8 Å towards the defect's site.", "The defect's own relaxation in HSE06 gained 0.01 eV at +1, 0.02 eV at 0, 0.02 eV at −1, 0.02 eV at −2, 0.02 eV at −3, 0.02 eV at −4 and 0.03 eV at −5.", "At a charge of 0 the defect can capture a hole from the valence-band top, which frees 7.80 eV. The atoms then move, by 1.6 amu^½ Å in mass-weighted distance, and give 1.12 eV to phonons, so the emission peaks at 6.68 eV. Of that relaxation, 0.42 eV is the correction for the cell's size, mostly for the ions' polarisation beyond it. The motion and its forces are only those within the cell. By the forces that set off that motion, the phonons' mean energy is 104 meV, and so the Huang–Rhys factor is 11. That makes the band 0.80 eV wide at half its height in the cold, and 0.82 eV at 300 K. The two states' parabolas cross 10.0 eV up, which is the classical barrier to capture without light. Any error in HSE06's gap passes into these energies. Stiff modes rule the phonons' mean energy, so the Huang–Rhys factor is a lower bound. This isn't the light of a transition within Er's own d or f shells, which wasn't calculated. This hybrid's light, as it's calculated here, wasn't checked against measurement.", "The 4f electrons of Er are held in the core, so any band edge, level or trapping that they would bring is left out. That near the conduction-band bottom, and at so high a charge, (−3/−5) may not lie in the gap at all, given the error of the correction for the cell's size. At a charge of −5 the correction for the cell's size is 5.4 eV. It takes the charge as a point, and hasn't been tested here at so high a charge, so what rests on that state is less sure than usual.", "The charge −2 is stable by only 0.07 eV, which is within this method's error, so it may not be stable at all. HSE06 often makes so wide a gap too narrow, by a few tenths of an eV or, in the widest, by over 2 eV, so levels may lie further from one edge or both than is given, and one just inside the true gap may be missed.", "This Er has its usual valence at a charge of +1, so at −2, −3 and −5 the last electrons may be trapped on the host's atoms beside it."], "on DD-RSH-CAM": ["Our DFT code then relaxed the perfect cell and eight of the defect's structures in DD-RSH-CAM, on the same lattice. The perfect cell's atoms hardly moved. The valence-band top and the gap of 11.66 eV are DD-RSH-CAM's by our DFT code for the crystal's own cell, whose atoms were relaxed likewise, but on a k-mesh and with its symmetry kept. That narrowed the gap by 0.01 eV. DD-RSH-CAM's share of exact exchange falls from 100% at short range to 34% at long range, which is the inverse of the crystal's electronic permittivity, and is half way between at 0.3 Å.", "At each structure's end our DFT code searched for a lower electronic state, with the net spin free. The atoms were held in that search, so it can miss a state that is lower only once they have moved. For the states that count it found none more than 0.03 eV lower.", "With r²SCAN, VASP also relaxed the states that are stable or nearly so in a larger supercell, of 224 atoms whose images lie 12.5 Å apart, and corrected them likewise. That changed their energies by −0.15 eV at +1, −0.17 eV at 0, −0.20 eV at −1, −0.29 eV at −2 and −0.41 eV at −3. DD-RSH-CAM wasn't run in that cell, and its energies at those charges are given the same changes. A still larger cell might move a level by up to as much again, either way. Any other charge takes the change of the nearest one that was repeated.", "As the Fermi level rises through the gap, the defect's charge goes from +1 to 0, then −1, then −2, then −3, then −5. (+1/0) lies 9.30 eV above the valence-band top and 2.36 eV below the conduction-band bottom. (0/−1) lies 9.63 eV above the valence-band top and 2.04 eV below the conduction-band bottom. (−1/−2) lies 9.96 eV above the valence-band top and 1.70 eV below the conduction-band bottom. (−2/−3) lies 10.18 eV above the valence-band top and 1.48 eV below the conduction-band bottom. (−3/−5) lies 10.86 eV above the valence-band top and 0.80 eV below the conduction-band bottom. It takes more than one electron at once (negative U), and there the charge −4 lies 0.40 eV higher.", "Counting from the valence-band top, the study from r²SCAN's energies, in HSE06's gap of 9.6 eV, has (+1/0) at 8.03 eV; (0/−1) at 8.27 eV; (−1/−2) at 8.77 eV; (−2/−3) at 8.92 eV. That puts (+1/0) 1.54 eV, (0/−1) 1.29 eV, (−1/−2) 0.80 eV and (−2/−3) 0.64 eV below HSE06's conduction-band bottom.", "At a charge of +1, it has 4 O at 2.04 Å, where Be had 4 O at 1.64 Å. At a charge of 0, with one unpaired electron and 53% of the atoms' spin on one Er, it has 5 O at 2.06 to 2.48 Å, where Be had 4 O at 1.64 Å. At a charge of −1, it has 4 O at 2.04 to 2.18 Å and 2 Be at 2.46 Å, where Be had 4 O at 1.64 Å, and lies 0.3 Å off the site. At a charge of −2, with one unpaired electron and 44% of the atoms' spin on one Er, it has 5 O at 2.09 to 2.52 Å and 2 Be at 2.37 to 2.46 Å, where Be had 5 O at 1.64 to 2.72 Å, and lies 0.5 Å off the site, and one Be atom has moved 0.8 Å towards the defect's site. At a charge of −3, it has 4 O at 2.08 to 2.27 Å and 3 Be at 2.33 to 2.51 Å, where Be had 4 O at 1.64 Å and 2 Be at 2.68 Å, and lies 0.4 Å off the site, and 2 Be atoms have moved 0.8 Å towards the defect's site.", "The defect's own relaxation in DD-RSH-CAM gained 0.02 eV at +1, 0.04 eV at 0, 0.05 eV at −1, 0.06 eV at −2, 0.05 eV at −3, 0.09 eV at −4 and 0.11 eV at −5.", "At a charge of 0 the defect can capture a hole from the valence-band top, which frees 9.30 eV. The atoms then move, by 1.6 amu^½ Å in mass-weighted distance, and give 1.17 eV to phonons, so the emission peaks at 8.13 eV. Of that relaxation, 0.44 eV is the correction for the cell's size, mostly for the ions' polarisation beyond it. The motion and its forces are only those within the cell. By the forces that set off that motion, the phonons' mean energy is 106 meV, and so the Huang–Rhys factor is 11. That makes the band 0.83 eV wide at half its height in the cold, and 0.84 eV at 300 K. The two states' parabolas cross 14.1 eV up, which is the classical barrier to capture without light. Any error in DD-RSH-CAM's gap passes into these energies. Stiff modes rule the phonons' mean energy, so the Huang–Rhys factor is a lower bound. This isn't the light of a transition within Er's own d or f shells, which wasn't calculated. This hybrid's light, as it's calculated here, wasn't checked against measurement.", "The 4f electrons of Er are held in the core, so any band edge, level or trapping that they would bring is left out. At a charge of −5 the correction for the cell's size is 5.3 eV. It takes the charge as a point, and hasn't been tested here at so high a charge, so what rests on that state is less sure than usual.", "The charge −2 is stable by only 0.11 eV, which is within this method's error, so it may not be stable at all. In our tests on oxides of Zn, Cd or main-group metals, DD-RSH-CAM's gap was usually wider than the measured one, in nine of them by 0.7 eV on average. So this gap may be too wide, and levels may lie nearer one edge or both than is given.", "This Er has its usual valence at a charge of +1, so at −2, −3 and −5 the last electrons may be trapped on the host's atoms beside it."]}, "run_times": ["HSE06 single point, with a search for lower states, in our DFT code, 2 runs (104 atoms): 123 to 181 s each on 8 vCPUs (AMD EPYC, Intel Xeon).", "HSE06 relaxation, with a search for lower states, in our DFT code, 9 runs (104 atoms): 61 to 2,465 s each on 8 vCPUs (AMD EPYC, Intel Xeon).", "HSE06 band edges of the host in our DFT code, 2 runs (4 atoms): 5 to 6 s each on 16 vCPUs (AMD EPYC).", "HSE06 relaxation of the host's own cell in our DFT code (4 atoms): 7 s on 8 vCPUs (AMD EPYC).", "DD-RSH-CAM single point, with a search for lower states, in our DFT code, 2 runs (104 atoms): 230 to 280 s each on 8 vCPUs (AMD EPYC, Intel Xeon).", "DD-RSH-CAM relaxation, with a search for lower states, in our DFT code, 9 runs (104 atoms): 119 to 2,726 s each on 8 vCPUs (AMD EPYC, Intel Xeon).", "DD-RSH-CAM band edges of the host in our DFT code (4 atoms): 6 s on 16 vCPUs (AMD EPYC).", "DD-RSH-CAM relaxation of the host's own cell in our DFT code (4 atoms): 14 s on 8 vCPUs (AMD EPYC).", "DD-RSH-CAM band edges of the host in our DFT code (4 atoms): 28 s on 8 vCPUs (Intel Xeon).", "HSE06 single point of a reference in our DFT code, 2 runs (2 atoms): 10 to 30 s each on 8 vCPUs (AMD EPYC).", "r²SCAN single point, with a search for lower states, in our DFT code, 6 runs (104 atoms): 29 to 105 s each on 8 vCPUs (AMD EPYC, Intel Xeon).", "r²SCAN single point of a reference in our DFT code, 2 runs (2 atoms): 3 to 5 s each on 8 vCPUs (AMD EPYC).", "G₀W₀ of the host in our DFT code (4 atoms): 12 s on 16 vCPUs (Intel Xeon).", "G₀W₀ of a doped supercell in our DFT code, 3 runs (104 atoms): 120 to 178 s each on 16 vCPUs (Intel Xeon)."]}